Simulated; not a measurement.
{"material": "amorphous Ta₉₄Ga₆ oxide", "nominal_atomic_percent": {"Ga": 1.74, "O": 70.93, "Ta": 27.33}, "how_its_cells_were_made": "The learned potential PET-MAD-S 1.6 cooled 6 melts of about 102 atoms (starting temperature 4200 to 4500 K) at 92 to 99 K/ps, with its pressure corrected to DFT's, to 45% of their starting temperature, and then to 300 K in a few ps. VASP, in r²SCAN+rVV10 without spin, then relaxed each glass's atoms and volume at 0 K. Springs kept the hot anions from pairing. So fast a quench leaves more disorder than a real glass has, and the composition may really crystallise or unmix.", "cell": "Number 3 of 6. One cell's values scatter about the glass's.", "atoms_in_the_cell": {"Ga": 1, "O": 69, "Ta": 27}, "structure": {"method": "A learned potential's quench, last relaxed in r²SCAN+rVV10 by our DFT code.", "cubic_cell_side_angstrom": 11.07, "positions_angstrom": {"Ga": [[4.19, 4.86, 6.82]], "O": [[8.62, 10.76, 5.24], [0.88, 3.23, 5.72], [8.75, 4.99, 5.95], [8.79, 3.95, 8.73], [8.71, 9.77, 8.2], [1.49, 10.03, 4.91], [8.14, 6.55, 1.54], [1.5, 7.04, 9.33], [0.49, 4.87, 3.7], [2.41, 1.14, 6.07], [8.81, 0.83, 1.98], [6.52, 3.21, 1.99], [5.63, 6.71, 2.43], [3.91, 8.17, 4.01], [10.0, 7.46, 3.9], [5.36, 9.33, 1.51], [2.27, 5.06, 0.4], [8.46, 3.07, 0.41], [2.86, 10.82, 2.46], [8.61, 8.11, 6.01], [0.11, 6.25, 1.6], [6.62, 5.11, 10.25], [4.23, 0.96, 8.12], [0.39, 11.05, 1.23], [4.67, 3.25, 0.42], [9.3, 7.65, 9.78], [2.56, 3.02, 2.28], [10.95, 8.62, 0.41], [5.73, 5.19, 7.77], [9.68, 5.4, 10.76], [10.53, 1.91, 9.49], [8.49, 1.17, 7.75], [7.62, 6.63, 8.1], [6.16, 2.23, 9.73], [0.46, 1.06, 3.83], [4.93, 10.54, 10.12], [0.27, 10.14, 9.35], [4.4, 1.67, 4.09], [4.37, 5.95, 5.39], [4.29, 3.12, 6.42], [0.07, 3.45, 0.88], [2.5, 6.0, 2.81], [7.08, 3.08, 6.59], [0.65, 4.39, 9.39], [2.64, 9.29, 0.29], [10.11, 9.88, 3.1], [2.72, 9.57, 8.85], [6.1, 0.65, 6.19], [1.3, 8.57, 2.74], [4.65, 4.35, 3.28], [3.3, 3.49, 9.21], [7.48, 1.93, 4.1], [2.84, 7.94, 6.98], [6.36, 7.65, 10.79], [0.07, 5.52, 6.31], [9.7, 2.36, 5.64], [8.48, 8.91, 1.04], [2.54, 5.35, 7.55], [3.09, 1.02, 10.9], [10.96, 0.35, 7.08], [4.11, 6.2, 9.64], [10.91, 7.94, 7.54], [9.39, 3.73, 3.39], [4.06, 10.2, 6.3], [5.42, 8.39, 8.29], [9.1, 11.04, 10.5], [7.33, 8.73, 3.41], [1.51, 7.29, 5.13], [5.06, 0.99, 1.6]], "Ta": [[4.3, 1.37, 5.98], [2.94, 8.93, 5.39], [10.16, 3.65, 10.18], [4.46, 2.67, 2.46], [7.65, 4.61, 7.42], [9.05, 8.02, 7.92], [9.88, 0.29, 8.71], [0.6, 1.37, 5.68], [7.84, 1.32, 5.97], [6.61, 3.48, 11.05], [1.07, 10.51, 2.94], [4.2, 1.98, 9.82], [4.38, 10.0, 8.39], [0.62, 6.98, 3.36], [1.31, 8.84, 10.14], [4.08, 10.58, 0.93], [1.25, 6.77, 7.01], [9.65, 10.45, 1.08], [8.25, 2.54, 2.55], [8.83, 9.06, 4.39], [10.33, 4.14, 5.13], [6.76, 7.99, 1.61], [2.42, 5.2, 9.61], [9.63, 7.06, 0.5], [1.3, 4.38, 1.89], [5.87, 6.75, 9.23], [4.21, 6.21, 3.57]]}}, "density": {"method": "The volume that VASP's r²SCAN+rVV10 gave after the learned potential's quench.", "known_error": "It was 4% from the measured density (root mean square) in 45 oxide glasses and dense films.", "g_per_cm3": 7.42}, "thermal_conductivity": {"method": "Calculated by the harmonic theory of Allen and Feldman, in r²SCAN+rVV10 without spin, by our plane-wave PAW DFT code. That relaxed the cell's atoms again at its volume, to 0.003 eV/Å, and found its force constants by perturbation theory, at 500 eV and Γ. They were interpolated to 4×4×4 wavevectors, with the long-ranged forces of the Born charges. A mode's diffusivity sums its couplings to the others by the heat flux, and we gave that sum's delta function a Gaussian's standard deviation of 1.1 meV, which is four spacings of the lower half of the modes. The modes have Bose–Einstein statistics, and the structure is frozen at every temperature. Anharmonicity, the long free paths of sound waves, any electrons' heat and a film's interfaces are left out.", "known_error": "It usually reads low, and it failed its check on films. For about 55 bulk oxide glasses at room temperature, it gave a median 0.8 of the measured value, and 0.65 to 1.1 for eight in ten. About a quarter of those were measured as diffusivities, which we multiplied by our own heat capacities. For 19 oxide and nitride films the median was 0.8 too, but that range was 0.5 to 1.6, and it predicted the changes between one laboratory's films no better than assuming none. In–Zn and In–Ga–Zn oxides read 0.45 to 0.75, and no oxide of Hf or Zr could be checked. Other temperatures are nearly unchecked, and the cold values can be much lower still, as Si₃N₄'s was at 100 K.", "at_300_k_w_per_m_k": 0.728, "along_x_y_and_z_at_300_k_w_per_m_k": [0.679, 0.74, 0.765], "by_temperature_w_per_m_k": {"100 K": 0.394, "150 K": 0.526, "200 K": 0.616, "250 K": 0.681, "300 K": 0.728, "400 K": 0.79, "500 K": 0.827, "600 K": 0.85}}, "dielectric_response": {"method": "Perturbation theory in r²SCAN+rVV10 by our DFT code, on a shifted 2×2×2 mesh, with the ions' part from the harmonic modes at Γ. One soft mode can dominate that part in a cell.", "known_error": "These weren't themselves checked against measurements. In 356 oxide cells both constants were a median 2% above those of a method in VASP, whose static constant erred by about 25% against measured oxides. That one was 1.6 to 1.8 times too high for five of nine films with much La or Zr, and only 0.4 to 0.6 of the four highest measured constants, those of Nb₂O₅, SrTa₂O₆, LaLuO₃ and a bismuth borate.", "electronic_dielectric_constant": 4.31, "static_dielectric_constant": 23.6, "mean_born_charges_e": {"Ga": 3.61, "O": -2.57, "Ta": 6.44}}, "run_times": ["r²SCAN+rVV10 relaxation, perturbation theory with a field and Allen–Feldman sums in our DFT code (97 atoms): 549 s on 16 vCPUs (AMD EPYC)."]}